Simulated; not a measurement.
{"formula": "SrB12H12", "space_group": "P31c", "property": "surface energy and band edges", "of": {"face": "(0 0 0 1)", "terminations": ["3 H, with 3 B at 0.94 Å beneath it as cut", "3 H, with Sr at 0.84 Å beneath it as cut"]}, "method": {"name": "r²SCAN on a slab", "program": "dft"}, "notes": ["The cut breaks 7.0 Sr–H (2.65 Å) bonds per nm², for the two new faces together.", "The slab's two sides differ, so its energy and stress are their means, and any pair of numbers is in the order of the terminations.", "The slab is bare and stoichiometric. A learned potential (PET-OMat) chose its cut.", "The remaining notes are on the crystal's structure and ground state.", "The gap in r²SCAN is typically 20 to 30% too narrow, by our tests."], "caution": "Some of these results are doubtful; see the notes after them.", "values": {"mean_surface_energy_J_per_m2": null, "ionisation_energy_eV": null, "electron_affinity_eV": null}, "structure": {"cell": {"a": 7.039, "c": 11.436}, "sites": [["Sr", "2b", "1/3", "2/3", -0.0002], ["B", "6c", 0.0724, 0.4723, 0.3441], ["B", "6c", 0.137, 0.7327, 0.4003], ["B", "6c", 0.1721, 0.5451, 0.4888], ["B", "6c", 0.2128, 0.7084, 0.2552], ["H", "6c", 0.0005, 0.7801, 0.9217], ["H", "6c", 0.0614, 0.4585, 0.573], ["H", "6c", 0.1119, 0.4466, 0.8207], ["H", "6c", 0.1266, 0.7392, 0.1727]], "relaxed_in": "r²SCAN", "starting_structure": "a calculated one from the Materials Project", "slab": {"atoms": 100, "thickness_A": 22.9, "surface_cell": {"a": 7.04, "b": 7.04, "gamma": 120.0}}}, "ground_state": {"method": "r²SCAN", "program": "dft", "energy_above_hull_meV_per_atom": 0, "magnetic_order": "none"}, "notes_on_the_results": {"notes": ["As cut, the slab has an electric field inside, from a polar cut or from charge that passes between its sides, and it wasn't relaxed. Another termination of this face needn't have one. Such a field tilts a slab's levels, and makes its energy depend on its thickness. So its figures are unreliable, and none is given as a value."], "on_the_method": {"known_error": "None applies, since it gives no value."}}, "run_times": {"this_property": ["The learned potential PET-OMat, first guess at the structure, which DFT may not use (50 atoms): 12 s on 4 vCPUs (AMD EPYC).", "The learned potential PET-OMat, screening and relaxations of candidate slabs, 7 runs: from 10 s (at most 128 atoms) to 10 min (at most 200 atoms, 9 faces) on 16 vCPUs, summing to 30 min.", "r²SCAN relaxation in a fixed cell, 4 runs (cell with vacuum): from 27 s (100 atoms, 6 k-points, 4 steps) to 81 s (250 atoms, 4 k-points, 5 steps) on 16 vCPUs (AMD EPYC), summing to 3.5 min.", "r²SCAN single point, 13 runs: from 17 s (100 atoms, 6 k-points, cell with vacuum) to 9.0 min (250 atoms, 32 k-points, cell with vacuum) on 16 vCPUs, summing to 21 min.", "r²SCAN single point, 4 runs (50 atoms): from 16 s (3×3×3 k-mesh) to 38 s (36 k-points) on 4 vCPUs (AMD EPYC), summing to 1.9 min.", "r²SCAN single point with band energies, 2 runs (cell with vacuum): 81 s (150 atoms, 6 k-points, bands at 17 k-points) and 2.9 min (250 atoms, 4 k-points, bands at 12 k-points) on 16 vCPUs (AMD EPYC).", "r²SCAN single point with band energies, 2 runs (50 atoms, bands at 1 k-point): 11 s (12 k-points) and 15 s (18 k-points) on 4 vCPUs (AMD EPYC).", "HSE06 single point with band energies (50 atoms, 12 k-points, bands at 2 k-points): 43 s on 16 vCPUs (AMD EPYC).", "HSE06 single point, 2 runs (cell with vacuum): 66 s (100 atoms, 4 k-points) and 3.2 min (150 atoms, 2 k-points) on 16 vCPUs.", "Together these used 17 vCPU-hours.", "These runs were for 4 cuts of its faces together."]}}